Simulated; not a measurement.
{"formula": "La6Sb2AsTe3", "space_group": "C2/m", "property": "Mössbauer parameters", "of": {"nucleus": "121Sb"}, "method": {"name": "r²SCAN+rVV10", "program": "dft", "known_error": "In our tests its isomer shifts missed 16 measured ones by 0.5 mm/s on average, and its quadrupole couplings missed 83 measured ones of various elements, three of them Sb's, by 10% in the median."}, "notes": ["The parameters are for atoms at rest. Velocities are for the γ ray of 37.13 keV. The coupling is eQVzz, for the ground level's tabulated quadrupole moment Q of −543 mb (Stone, IAEA, INDC(NDS)-0833, 2021).", "The isomer shift is against InSb, from the density at the nucleus by a straight line that is fitted to the measured shifts of 16 sites. In our tests that line put InSb itself at +0.47 mm/s, and not at zero. How well it ranks similar crystals hasn't been tested.", "Spin–orbit coupling is left out, which can move the gradients at and beside Sb and Te. In our tests it moved some heavy elements' by next to nothing, and Bi's in Bi₂Se₃ by over half."], "structure": {"cell": {"a": 19.877, "b": 4.542, "c": 9.137, "beta": 103.63}, "sites": [["La", "4i", 0.158, 0, 0.0833], ["La", "4i", 0.1679, 0, 0.5788], ["La", "4i", 0.4995, 0, 0.7702], ["Sb", "4i", 0.334, 0, 0.6674], ["As", "2a", 0, 0, 0], ["Te", "2c", 0, 0, 0.5], ["Te", "4i", 0.3308, 0, 0.1655]], "relaxed_in": "r²SCAN+rVV10", "starting_structure": "a calculated one from the Alexandria database"}, "values": {"sites": {"Sb": {"isomer_shift_mm_per_s": 1.19, "quadrupole_coupling_mm_per_s": -0.71, "Vzz_1e21_V_per_m2": 1.62, "asymmetry": 0.21, "Vzz_axis": "at 59° to its shortest bond (to La)"}}}, "ground_state": {"method": "r²SCAN+rVV10", "program": "dft", "energy_above_hull_meV_per_atom": 7, "magnetic_order": "none"}, "notes_on_the_results": {"notes": ["By Löwdin's projections, Sb's valence shell holds 1.51 s and 3.88 p electrons, of which the p orbital along the axis of Vzz holds 1.30 electrons, and the two across it 1.29 each on average. These counts move charge from anions to cations, so they compare only between sites with like neighbours, and to about 0.03 electron. In our tests an imbalance of under 0.2 electron followed the gradient poorly. In a few test crystals an s electron was worth about −19 mm/s of shift, and a p electron +1."]}, "run_times": {"this_property": ["r²SCAN+rVV10 single point with electric field gradients, 2 runs (12 atoms): 28 s (240 k-points) and 49 s (525 k-points) on 16 vCPUs (AMD EPYC).", "r²SCAN+rVV10 single point (12 atoms, 240 k-points): 36 s on 16 vCPUs (AMD EPYC).", "Together these used 30 vCPU-minutes."]}}